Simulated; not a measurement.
{"formula": "MnFe", "space_group": "Pmma", "property": "optical response and colour of a metal", "method": {"name": "r²SCAN", "program": "dft", "known_error": "In our tests on 21 metals, its reflectance near 633 nm missed the measured one by 4 percentage points in the median, but by 19 to 28 in copper, TiN and AuAl₂, and in an earlier test by 38 in VN."}, "notes": ["The spectrum is that of independent particles, without local fields or spin–orbit coupling. The free electrons' damping isn't calculated, but taken as 0.1 eV. The transitions between bands are smeared by 0.1 eV, and their lifetimes, which would smooth peaks and dips, are left out.", "A reflectance is a flat surface's at normal incidence, and the colour is that of its mirror reflection in daylight. They and ε are means over polarisations. The film is free-standing and has that mean ε, and the sunlight is AM1.5G. The sphere is far smaller than the wavelength, and a value for a range is a mean over photon energy. The dip is the lowest clear local minimum from 390 to 750 nm, and its place is only rough.", "These are the figures of the magnetic order that is given, and can change much with that order. The plasma energy and colour can be far off if the moments are false.", "The lowest plasmon is taken as the first energy at which ε₁ rises through zero with an ε₂ under 2, or under 5 if that zero is sharp. The strongest peak of energy loss can lie far higher. Over 8 eV ε₁ often grazes zero, so the plasmon can be many eV wide, and another zero could have counted. Its energy hasn't been tested against measurement.", "The remaining notes are on the crystal's structure and ground state.", "r²SCAN puts the magnetic metals Cr, Fe and Co too low in energy beside many of their compounds, so one that has been made can seem unstable, most of all where that element is among its competing phases.", "r²SCAN can give a metal moments that are too large, or that the real one lacks, and can choose the wrong order.", "r²SCAN's large moments on Mn made several metals' volumes over 5% too large in our tests."], "caution": "The crystal's structure or ground state is in some doubt; see the notes after the results.", "structure": {"cell": {"a": 4.283, "b": 2.666, "c": 4.68}, "sites": [["Mn", "2e", 0.25, 0, 0.1474], ["Fe", "2f", 0.25, 0.5, 0.6319]], "relaxed_in": "r²SCAN", "starting_structure": "a calculated one from the Open Quantum Materials Database"}, "values": {"unscreened_plasma_energy_of_free_electrons_eV": 2.31, "least_unscreened_plasma_energy_over_polarisations_eV": 1.85, "polarisation_of_plasmon_and_onset": "along b", "lowest_plasmon_eV": 14.0, "interband_onset_eV": null, "reflectance_percent": {"450 nm": 53, "550 nm": 55, "633 nm": 54, "650 nm": 53}, "permittivity_at_633_nm": {"ε1": 3.6, "ε2": 23}, "dip_in_reflectance": {"wavelength_nm": 690, "reflectance_percent": 51}, "interband_ε2": {"0.5 eV": 71, "0.75 eV": 60, "1 eV": 53, "1.25 eV": 34, "1.5 eV": 23, "2 eV": 24, "3 eV": 17, "5 eV": 7.7}, "colour_CIELAB": {"L*": 79, "a*": 1, "b*": 1, "C*": 2}, "sunlight_absorbed_by_an_opaque_piece_percent": 41, "daylight_through_a_10_nm_film_percent": 21, "width_of_hyperbolic_range_eV": 0.0, "absorption_of_a_small_sphere_in_water_um2_per_um3": {"400 to 700 nm": 13, "700 to 1350 nm": 5.2}, "mean_interband_ε2_from_800_to_2500_nm": 47}, "ground_state": {"method": "r²SCAN", "program": "dft", "energy_above_hull_meV_per_atom": 138, "magnetic_order": "antiferromagnetic"}, "notes_on_the_results": {"notes": ["The free electrons' plasma energy is 2.31 eV (2.4 along a, 2.6 along b and 1.9 along c). The plasmon is given for light polarised along b, where the crystal conducts best. That polarisation's ε₁ first rises through zero at 0.19 eV, but with an ε₂ of 248 that is too damped to count as a plasmon. The lowest zero that is sharp, or has little loss, is the plasmon at 14.00 eV.", "For light polarised along b, the ε₂ of the transitions between bands is already over 1 at 0.3 eV, the lowest energy that is looked at, so no onset is given. A clear window, in which it stays under 1 just above the plasmon, is looked for only where the plasmon lies under 5 eV.", "The absorption of a small sphere of it in water has no strong, clear peak between 0.5 and 5 eV, but rises to 69 μm² per μm³ by 5 eV. The sphere's plasmon needs ε₁ near −3.5 and a small ε₂.", "From 0.3 eV, the lowest energy that is looked at, to 1.18 eV, ε₁ is negative for one polarisation and positive for another, and that is the widest of several such stretches. But to count as hyperbolic it has to be larger in size than ε₂ in both, and no such range is 0.05 eV wide. Within that stretch it comes nearest at 0.82 eV, where ε is 12 + 47i along a, −19 + 51i along b and 30 + 82i along c.", "The remaining notes are on the crystal's structure and ground state.", "Another structure of this formula, one from the Materials Project in space group P4/mmm, lies 23 meV per atom below the crystal.", "Against the structure on which the magnetic orders were first compared, the lowest one's relaxation strains the crystal by up to 2.9% and shifts atoms by up to 0.12 Å."]}, "run_times": {"this_property": ["r²SCAN single point with independent-particle optics (8 atoms, 832 k-points, 74 empty bands, spin-polarised): 38 min on 16 vCPUs (AMD EPYC)."]}}